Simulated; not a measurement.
{"formula": "LaMoO4", "space_group": "P4/nbm", "property": "refractive index and optical absorption", "method": {"name": "r²SCAN+U by independent particles, moved to HSE06's gap, without excitons, local fields, phonons or spin–orbit coupling", "program": "dft", "known_error": "We have no test on magnets, and in our tests on 54 other crystals with direct gaps over 1.2 eV, it missed the refractive index measured below the gap by 3% on average."}, "notes": ["Those differ slightly, which adds to the error of any difference between the runs, and can by itself fail a check.", "In a magnet one shift for all transitions is crude, and those within an ion's own shell, which colour many such crystals, are missing. r²SCAN+U misplaces the f levels of La, so the transitions from or to them are unreliable.", "The onsets share the error of HSE06's gap. In our one test on a magnet of a 4d or 5d metal HSE06's gap was about 2 eV wider than the measured one, and in 44 magnetic insulators of 3d metals it missed by 0.7 eV on average.", "The remaining notes are on the crystal's structure and ground state.", "The gap in r²SCAN+U may be too narrow, but a U on Mo or W can also open a gap in a crystal that is really a metal.", "r²SCAN+U can choose the wrong magnetic order, or give one to a crystal that really has none.", "A U can give moments to a compound with one d electron that really has none, as it does the metal SrVO₃, and VO₂, whose ions really pair."], "caution": "Some of these results are doubtful; see the notes after them.", "values": {"refractive_index_at_long_wavelengths": 2.21, "electronic_permittivity": 4.9, "refractive_index_at_589_nm": 2.29, "refractive_index_at_589_nm_by_polarisation": {"across c": 2.26, "along c": 2.34}, "birefringence_at_long_wavelengths": 0.087, "birefringence_at_589_nm": 0.081, "abbe_number": null, "onset_of_direct_absorption_at_1_per_μm_eV": 3.14, "onset_above_band_gap_eV": 2.06, "onset_of_direct_absorption_at_10_per_μm_eV": 4.08, "direct_absorption_at_589_nm_per_μm": 0.22, "efficiency_of_an_ideal_solar_cell_0.5_μm_thick_by_direct_absorption_percent": 6.1}, "structure": {"origin_choice": 2, "cell": {"a": 5.697, "c": 5.173}, "sites": [["La", "2a", 0.25, 0.25, 0], ["Mo", "2d", 0.75, 0.25, 0.5], ["O", "8m", 0.0773, 0.9227, 0.2626]], "relaxed_in": "r²SCAN+U (U = 2.7 eV on Mo)", "starting_structure": "a calculated one from the Alexandria database"}, "ground_state": {"method": "r²SCAN+U", "program": "dft", "energy_above_hull_meV_per_atom": 38, "magnetic_order": "antiferromagnetic"}, "notes_on_the_results": {"notes": ["Every transition is moved up by 0.39 eV, which makes the least direct gap 1.55 eV, as in HSE06. The band gap in HSE06 is 1.09 eV, and without phonons nothing is absorbed between the two.", "The transition across r²SCAN+U's least direct gap, at M, is forbidden or nearly so: its Kane energy 2|p|²/m is under 0.01 eV. No transition at that point up to 3.0 eV higher has a mean Kane energy of 1 eV.", "Direct absorption that is under 1 per μm, but can still matter in a thick piece, begins at the least direct gap of 1.55 eV.", "Some polarisation reaches 1 per μm at 1.69 eV, but from 1.77 to 3.13 eV none does, and only at 3.19 eV do they all. By axis, it is first reached at 1.69 eV across c and 3.19 eV along c. In between, the strongest absorption falls back to 0.11 per μm, at 3.08 eV.", "Up to 9 eV, the mean ε₂, smoothed, has peaks of 0.90 at 3.3 eV, 3.6 at 5.0 eV and 7.0 at 8.2 eV.", "Light of 589 nm lies above the direct gap, so the index there is the real part of a complex one, which we haven't tested and which can change fast with the wavelength. The mean index rises by 0.0811 from 656 to 486 nm, for an Abbe number of 15.9, which doesn't count, since the crystal absorbs at or near those wavelengths.", "Sunlight (AM1.5G) offers 44.4 mA/cm² above the band gap of 1.09 eV, of which a film 500 nm thick on a mirror, with no reflection at its front, absorbs 8.8 by direct transitions. With only the radiative loss of a perfect absorber with that gap, a film's efficiency would be 6.1%. With so indirect a gap a real film also absorbs with a phonon's help, as silicon does, and could be far more efficient.", "A weaker band lies below the main absorption, and the onset at 1 per μm may be either's.", "HSE06 can hold up moments and open a false gap in a compound of a 4d or 5d metal that is really a metal, as many ruthenates and molybdates are.", "The remaining notes are on the crystal's structure and ground state.", "The crystal's relaxation began in space group Pnc2 with 12 atoms in the primitive cell, and ended within 0.03 Å of the higher symmetry of space group P4/nbm.", "Another structure of this formula, one from Alexandria in space group C2/c, lies 28 meV per atom below the crystal."]}, "run_times": {"this_property": ["HSE06 single point with band energies (12 atoms, 54 k-points, bands at 6 k-points, spin-polarised): 45 s on 16 vCPUs (AMD EPYC).", "PBEsol+U single point, 2 runs (12 atoms, 3×3×3 k-mesh, spin-polarised): 10 to 11 s each on 4 vCPUs (AMD EPYC).", "PBEsol+U search for the lowest filling of the orbitals (12 atoms, 3×3×3 k-mesh, spin-polarised, light settings): 55 s on 4 vCPUs (AMD EPYC).", "HSE06 single point with band energies (12 atoms, 54 k-points, bands at 6 k-points, spin-polarised): 4.1 min on 16 vCPUs (AMD EPYC).", "r²SCAN+U single point with independent-particle optics, 2 runs (12 atoms, 240 k-points, spin-polarised): 42 s (1 k-point for the optics, 50 empty bands) and 11 min (71 empty bands) on 16 vCPUs (AMD EPYC).", "Together these used 4.6 vCPU-hours."]}}